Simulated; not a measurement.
{"fragment": "SiCH3", "formula": "SiCH3", "face": "CoSi₂(111)", "about": "Part of a network of reactions for the thermal atomic layer deposition of CoSi2 on itself. The slab was cut from the crystal at rev-vdW-DF2's lattice (a = 5.349 Å), and is 10.7 Å thick, with its lowest 50% of atoms held and Si outermost. In rev-vdW-DF2 it had the lowest surface energy of 18 endings of 9 low-index faces that aren't polar, each in its smallest cell, at chemical potentials midway between those of the film's equilibria with its two neighbouring solids. In rev-vdW-DF2's tests of this slab with Cl, CO and an adatom, a finer k-mesh than the energies' moved an energy of adsorption by up to 0.02 eV (1.6%), a wider cell (where the site was the same) by 0.01 eV (1.2%), and more held layers by 0.09 eV (7.5%), where the percentages are of those energies' mean size.", "method": "Plane-wave PAW DFT. rev-vdW-DF2 made the structures and vibrations, from starts that learned potentials proposed, and r²SCAN+rVV10, optB88-vdW and RPBE are single points on those structures. optB88-vdW is close kin to rev-vdW-DF2, so their agreement shows little, and RPBE has no dispersion, so it binds large fragments too weakly. A star marks what is adsorbed. Each fragment is alone in its cell on a clean face, where a film that grows is crowded and rough. Energies are electronic, with no zero-point energy unless they say so. The slab is Co36Si72, with its lowest 54 atoms held, in a cell of 1.12 nm² by 27.5 Å, with a dipole correction. Its k-mesh is 2×2 shifted for structures and 3×3 shifted for energies, which are extrapolated from a Gaussian smearing of 0.2 eV. Each energy had a search for lower electronic states. rev-vdW-DF2's also tested for a magnet, and the other methods have spin only where it found one. Free molecules and solids were relaxed in rev-vdW-DF2 too, in cells and meshes of their own, and each method has one cutoff for them and the slab. Atoms count as bonded within 1.22 times the sum of their covalent radii plus 0.1 Å, and hollows of different stacking aren't told apart. Wavenumbers are with the slab held still, so by the reduced mass the stretch of a bond to one of its atoms is too low, by up to about half where that atom is much the lighter.", "search": "The learned potential PET-MAD relaxed 40 starts, which were made by docking it at random sites. It then tried 16 changes to the lowest. Another learned potential relaxed 96 more starts. DFT relaxed 3 of the proposed structures.", "known_errors": ["Against 9 binding energies of H, O and small molecules on Ru, Rh and Ir, derived from measurements, the mean absolute error was 0.33 eV (29% of the mean size) in rev-vdW-DF2, 0.49 (43%) in r²SCAN+rVV10, 0.33 (29%) in optB88-vdW and 0.29 (25%) in RPBE. In rev-vdW-DF2, all of them were too strong. RPBE's error is mostly that of NH₃ and two alkanes, which it binds too weakly or not at all. In rev-vdW-DF2, 7 differences between them of over 0.2 eV (0.61 on average) were 25% off, and 100% had the right sign. So rev-vdW-DF2 missed our pass mark (0.2 eV and 25%, with differences under 50% off and 85% right in sign). Trends between faces are barely tested. No measured case had a halogen, a precursor or a large ligand, or was on Mo or a compound.", "A random 75 early fragments were searched again, about three times as hard and from another seed. In rev-vdW-DF2 that found a state over 0.1 eV lower (3% of a mean formation energy) in 6 of them, by at most 0.8 eV. The larger ones among them had had about 50 to 65 starts on PET-MAD, where later ones have 112."], "formation_energy_eV": {"reaction": "CH4(g) + SiH4(g) → SiCH3* + 2.5 H2(g)", "rev-vdW-DF2": -0.54, "r²SCAN+rVV10": -0.83, "optB88-vdW": -0.32, "RPBE": -0.23, "range": "0.60 eV, 125% of their mean size (0.51 eV without RPBE)", "signs": "agree"}, "in_rev-vdW-DF2": {"bonded": "Si to 3 Co and 4 Si", "bonds_to_the_slab_Å": {"Si5–Si(s)": [2.48, 2.48, 2.49, 2.53], "Si5–Co(s)": [2.52, 2.52, 2.52]}, "own_bonds_Å": {"C1–H2": 1.1, "C1–H3": 1.1, "C1–H4": 1.1, "C1–Si5": 1.89}, "bader_charge_e": 0.34, "bader_charges_e": {"C1": -0.69, "H2": 0.03, "H3": 0.03, "H4": 0.03, "Si5": 0.94}, "work_function_eV": {"clean": 5.15, "with_it": 4.66}, "d_band_centre_of_the_bonded_atoms_when_clean_eV": -1.26, "largest_move_of_a_slab_atom_Å": 0.19, "wavenumbers_cm-1": "28 118 127 216 218 226 676 763 764 1221 1393 1394 2945 3033 3034", "poses_and_their_eV_above_it_on_the_structures_mesh": [["Si to 3 Co and 4 Si", 0.0], ["Si to 1 Co and 2 Si", 0.56]], "structure_Å": "C1 0.00 0.00 2.79; H2 -0.03 -1.03 3.16; H3 -0.88 0.54 3.16; H4 0.91 0.50 3.16; Si5 0.01 0.00 0.90; Si(s) 0.00 0.00 -1.63; Co(s) -1.79 -1.03 -0.55; Co(s) 1.79 -1.03 -0.55; Co(s) 0.00 2.06 -0.55; Si(s) 2.02 1.17 0.04; Si(s) 0.00 -2.33 0.04; Si(s) -2.02 1.16 0.04"}, "run_times": ["a search for a fragment's poses with the learned potential PET-MAD (113 atoms): 237 s on 16 vCPUs (AMD EPYC).", "relaxations with a learned potential, and not DFT (113 atoms): 18 s on one shared H100.", "rev-vdW-DF2 relaxation of a slab, 4 runs (108 to 113 atoms): 32 to 154 s each on 16 vCPUs (AMD EPYC).", "rev-vdW-DF2 single point on a slab, with a search for lower electronic states, 3 runs (108 to 113 atoms): 19 to 252 s each on 16 vCPUs (AMD EPYC).", "r²SCAN+rVV10 single point on a slab, with a search for lower electronic states, 2 runs (108 to 113 atoms): 115 to 152 s each on 16 vCPUs (AMD EPYC).", "optB88-vdW single point on a slab, with a search for lower electronic states, 2 runs (108 to 113 atoms): 45 to 62 s each on 16 vCPUs (AMD EPYC).", "RPBE single point on a slab, with a search for lower electronic states, 2 runs (108 to 113 atoms): 34 to 44 s each on 16 vCPUs (AMD EPYC).", "rev-vdW-DF2 force constants of an adsorbate by finite differences in the DFT code (113 atoms): 582 s on 16 vCPUs (AMD EPYC)."]}